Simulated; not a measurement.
{"formula": "Y6Co2Al", "space_group": "Immm", "property": "Bader charges", "method": {"name": "r²SCAN, with Bader's analysis of the density", "program": "our DFT code", "known_error": "In our tests on over 100 crystals, our DFT code's and VASP's mean charges of an element differed by 0.01 e in the median, and by about 0.3 e at most, in perchlorates, where our DFT code's match a calculation with all the electrons."}, "notes": ["Sites are numbered by element in the order of the structure's list, and are given only where an element's atoms differ by 0.05 e or more.", "A Bader charge is not an oxidation state: in a salt it's usually smaller, and in an alloy it also counts how the atoms share the space.", "Our own script averages the atoms' charges, and gives any maximum of the density on a bond between two like atoms of a non-metal or metalloid to those atoms.", "Electrons between the atoms, as in an electride, count as an atom's unless the density has a maximum there.", "The remaining notes are on the crystal's structure and ground state.", "r²SCAN puts the magnetic metals Cr, Fe and Co too low in energy beside many of their compounds, so one that has been made can seem unstable, most of all where that element is among its competing phases.", "r²SCAN can give a metal moments that are too large, or that the real one lacks, and can choose the wrong order."], "caution": "Some of these results are doubtful; see the notes after them.", "structure": {"cell": {"a": 9.478, "b": 9.608, "c": 9.955}, "sites": [["Y", "8l", 0, 0.293, 0.2289], ["Y", "8m", 0.202, 0, 0.1823], ["Y", "8n", 0.2861, 0.3156, 0], ["Co", "4g", 0, 0.1173, 0], ["Co", "4i", 0, 0, 0.3916], ["Al", "2b", 0, 0.5, 0.5], ["Al", "2d", 0.5, 0, 0.5]], "relaxed_in": "r²SCAN", "starting_structure": "a calculated one from the Open Quantum Materials Database"}, "values": {"mean_charges_e": {"Y": null, "Co": -1.98, "Al": -2.4}, "charges_of_unlike_sites_e": {"Co1": -1.9, "Co2": -2.06, "Al1": -2.5, "Al2": -2.31}, "mean_basin_volumes_Å3": {"Y": 20.8, "Co": 26.9, "Al": 42.3}, "electrons_outside_the_atoms_per_formula_unit": null}, "ground_state": {"method": "r²SCAN", "program": "our DFT code", "energy_above_hull_meV_per_atom": 6, "magnetic_order": "ferrimagnetic", "kind_of_order_is_decided_in_this_method": false}, "notes_on_the_results": {"notes": ["The density has maxima away from the nuclei, whose 0.61 electrons per formula unit belong to no atom.", "Some are so faint that a small change of the density could remove them. Y has +1.16 e with them and about +1.06 without, so its charge is not settled.", "The basins leave out 3% of the cell, where the density is under 0.001 electrons per bohr³ or belongs to no atom.", "The remaining notes are on the crystal's structure and ground state.", "The magnetic order is undecided, since the lowest states are too close to rank with confidence."]}, "run_times": {"this_property": ["Our DFT code, r²SCAN single point with Bader charges (18 atoms, 6×6×6 k-mesh, spin-polarised): 1.8 min on 16 vCPUs (AMD EPYC)."]}}